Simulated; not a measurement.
{"formula": "C7H5Cl2N3", "space_group": "P-1", "property": "band gap", "method": {"name": "HSE06, without phonons or spin–orbit coupling, but for the values that name the coupling", "program": "dft", "known_error": "In our tests on crystals of molecules or rare-gas atoms, HSE06's gap was 2 to 4.6 eV narrower than our G₀W₀'s and 3.8 narrower than one measured band gap, though 0.3 above one edge of absorption."}, "notes": ["HSE06's band edges were sought on its k-mesh, at points where the ground state's bands lie at or near their edges, and where its own levels pointed to a narrower gap. So a place that symmetry doesn't fix is usually taken from those bands, and is only rough.", "Coordinates of k are in the reciprocal axes of the conventional cell."], "values": {"band_gap_eV": 4.04, "gap_type": "indirect", "valence_top_at": "zone-boundary point k = (0.5, −0.5, 0)", "conduction_bottom_at": "zone-boundary point k = (0, 0.5, −0.5)", "least_direct_gap_eV": 4.3, "least_direct_gap_at": "near k = (0.48, −0.25, 0.24)", "band_gap_with_spin_orbit_eV": 4.04}, "structure": {"cell": {"a": 3.969, "b": 9.355, "c": 10.831, "alpha": 92.48, "beta": 99.25, "gamma": 96.6}, "sites": [["C", "2i", 0.0186, 0.2692, 0.0183], ["C", "2i", 0.1169, 0.3539, 0.2273], ["C", "2i", 0.1865, 0.3759, 0.1073], ["C", "2i", 0.2164, 0.1878, 0.5701], ["C", "2i", 0.2398, 0.8502, 0.8379], ["C", "2i", 0.3604, 0.0973, 0.6256], ["C", "2i", 0.4609, 0.0131, 0.3101], ["H", "2i", 0.082, 0.2644, 0.5185], ["H", "2i", 0.1845, 0.9809, 0.3014], ["H", "2i", 0.3586, 0.4663, 0.0868], ["H", "2i", 0.4316, 0.968, 0.112], ["H", "2i", 0.5205, 0.1145, 0.3673], ["N", "2i", 0.0871, 0.7549, 0.7427], ["N", "2i", 0.1919, 0.8419, 0.9588], ["N", "2i", 0.4567, 0.9619, 0.8137], ["Cl", "2i", 0.0894, 0.2789, 0.8652], ["Cl", "2i", 0.3145, 0.4781, 0.3475]], "relaxed_in": "r²SCAN+rVV10", "starting_structure": "a measured one from the Crystallography Open Database"}, "ground_state": {"method": "r²SCAN+rVV10", "program": "dft", "energy_above_hull_meV_per_atom": 388, "band_gap_eV": 3.23, "magnetic_order": "none"}, "notes_on_the_results": {"notes": ["Spin–orbit coupling doesn't change the gap in r²SCAN on this structure, and so is taken not to change HSE06's."]}, "run_times": {"this_property": ["HSE06 single point with band energies (34 atoms, 20 k-points, bands at 7 k-points): 16 s on 16 vCPUs (AMD EPYC).", "r²SCAN single point, 2 runs (34 atoms): 7 s (24 k-points) and 14 s (112 k-points) on 16 vCPUs (AMD EPYC).", "r²SCAN single point with band energies, 2 runs (34 atoms, 24 k-points): 10 s (bands at 59 k-points) and 16 s (bands at 131 k-points) on 16 vCPUs (AMD EPYC).", "r²SCAN+SOC single point with band energies (34 atoms, 24 k-points, with a search for the band edges over many further k-points): 22 s on 16 vCPUs (AMD EPYC).", "Together these used 23 vCPU-minutes.", "Of these, the runs added for a study of the band edges with spin–orbit coupling (methods run: r²SCAN, r²SCAN+SOC) used 18 vCPU-minutes.", "A calculation may also rest on runs that weren't added for it."]}}